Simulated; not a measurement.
{"formula": "NbVSe4", "space_group": "P-6m2", "property": "optical response and colour of a metal", "method": {"name": "r²SCAN+rVV10", "program": "dft", "known_error": "In our tests on 21 metals, its reflectance near 633 nm missed the measured one by 4 percentage points in the median, but by 19 to 28 in copper, TiN and AuAl₂, and in an earlier test by 38 in VN."}, "notes": ["The spectrum is that of independent particles, without local fields or spin–orbit coupling. The free electrons' damping isn't calculated, but taken as 0.1 eV. The transitions between bands are smeared by 0.1 eV, and their lifetimes, which would smooth peaks and dips, are left out.", "A reflectance is a flat surface's at normal incidence, and the colour is that of its mirror reflection in daylight. They and ε are means over polarisations. The film is free-standing and has that mean ε, and the sunlight is AM1.5G. The sphere is far smaller than the wavelength, and a value for a range is a mean over photon energy. The dip is the lowest clear local minimum from 390 to 750 nm, and its place is only rough.", "These are the figures of the magnetic order that is given, and can change much with that order. The plasma energy and colour can be far off if the moments are false. Local fields would change ε most for light polarised perpendicular to its layers.", "The remaining notes are on the crystal's structure and ground state.", "Without a U, r²SCAN+rVV10 can turn an insulating sulfide or selenide with moments into a metal, as r²SCAN did GaV₄S₈ in our tests, though most such metals had no gap in HSE06 either.", "r²SCAN+rVV10 can give a metal moments that are too large, or that the real one lacks, and can choose the wrong order."], "caution": "Some of these results are doubtful; see the notes after them.", "values": {"unscreened_plasma_energy_of_free_electrons_eV": null, "polarisation_of_plasmon_and_onset": "none, as they are those of the mean ε", "lowest_plasmon_eV": null, "interband_onset_eV": null, "reflectance_percent": {"450 nm": 37, "550 nm": 34, "633 nm": 37, "650 nm": 38}, "permittivity_at_633_nm": {"ε1": 10, "ε2": 10}, "dip_in_reflectance": {"wavelength_nm": 520, "reflectance_percent": 33}, "interband_ε2": {"0.5 eV": 3.1, "0.75 eV": 2.7, "1 eV": 6.6, "1.25 eV": 6.1, "1.5 eV": 6.3, "2 eV": 9.6, "3 eV": 11, "5 eV": 10}, "colour_CIELAB": {"L*": 65, "a*": 4, "b*": -3, "C*": 5}, "sunlight_absorbed_by_an_opaque_piece_percent": 64, "daylight_through_a_10_nm_film_percent": 43, "width_of_hyperbolic_range_eV": 0.0, "absorption_of_a_small_sphere_in_water_um2_per_um3": {"400 to 700 nm": 7.7, "700 to 1350 nm": 2.7}, "mean_interband_ε2_from_800_to_2500_nm": 5.0}, "structure": {"cell": {"a": 3.41, "c": 12.889}, "sites": [["Nb", "1a", 0, 0, 0], ["V", "1d", "1/3", "2/3", 0.5], ["Se", "2g", 0, 0, 0.3788], ["Se", "2h", "1/3", "2/3", 0.131]], "relaxed_in": "r²SCAN+rVV10", "starting_structure": "a calculated one from the Open Quantum Materials Database"}, "ground_state": {"method": "r²SCAN+rVV10", "program": "dft", "energy_above_hull_meV_per_atom": 26, "magnetic_order": "ferromagnetic", "kind_of_order_is_decided_in_this_method": false}, "notes_on_the_results": {"notes": ["In this method it is a semimetal, whose few free carriers depend on how the Fermi level is smeared. Their plasma energy comes out about 1.1 eV (1.3 across c and 0.5 along c), which is too rough to count as a value, and the plasmon gets none either.", "Up to 8 eV, the mean ε₂ of the transitions between bands has local peaks of 11 at 1.9 eV and 14 at 4.2 eV. It is already over 1 at 0.3 eV, the lowest energy that is looked at, so no onset is given.", "At 633 nm, by axis, ε is 11 + 12i across c and 8.3 + 5.4i along c. Depending on the polarisation, it reflects 41% across c and 29% along c, a contrast of 12 points.", "The absorption of a small sphere of it in water has no strong, clear peak between 0.5 and 5 eV, but rises to 48 μm² per μm³ by 5 eV. The sphere's plasmon needs ε₁ near −3.5 and a small ε₂.", "From 4.24 eV to 5.56 eV, ε₁ is negative for one polarisation and positive for another, and that is the widest of several such stretches. But to count as hyperbolic it has to be larger in size than ε₂ in both, and no such range is 0.05 eV wide. Within that stretch it comes nearest at 5.37 eV, where ε is −3.5 + 8.4i across c and 4.8 + 12i along c.", "The remaining notes are on the crystal's structure and ground state.", "The magnetic order is undecided, since the lowest states are too close to rank with confidence."]}, "run_times": {"this_property": ["r²SCAN+rVV10 single point with independent-particle optics (6 atoms, 900 k-points, 95 bands, k·p interpolation between the k-points, spin-polarised): 2.5 min on 4 vCPUs (AMD EPYC)."]}}